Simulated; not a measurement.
{"formula": "Ca2TiIrO6", "space_group": "P2_1/c", "property": "infrared spectrum", "method": {"name": "PBEsol+U (U = 2.5 eV on Ir), from the harmonic vibrations at Γ and the Born charges", "program": "dft", "known_error": "In our tests of r²SCAN on 200 measured infrared and Raman lines of 41 crystals, half of the frequencies were within 1.6% and nine in ten within 7%, soft ones worst, but no intensity was compared with a measurement; none of those tests was on a magnet or was in PBEsol+U."}, "notes": ["By symmetry, the optical modes are 12Ag + 12Bg, seen in Raman spectra alone; and 17Au + 16Bu, seen in infrared spectra alone.", "Only a few kinds of bond are examined in naming a mode's motion, so it may also stretch others.", "The lines are at their harmonic, transverse frequencies. Stability away from Γ wasn't calculated. Intensities are areas, averaged over directions and for a mole of the formula as it's written. A relative one has the largest as 100, and is null where symmetry forbids the line. Brackets give the direction of the field that is absorbed. Only the main shares of the kinetic energy are given.", "HSE06, or a U, can also open a gap in a crystal that is really a metal, and an insulator's response then doesn't apply to it.", "The remaining notes are on the crystal's structure and ground state.", "Without a U, r²SCAN can turn an insulating oxide or halide with moments into a metal.", "The magnetic orders were compared without spin–orbit coupling, which is strong on Ir, and can change which is lowest.", "r²SCAN can give a metal moments that are too large, or that the real one lacks, and can choose the wrong order."], "caution": "Some of these results are doubtful; see the notes after them.", "structure": {"cell": {"a": 5.37, "b": 5.498, "c": 9.342, "beta": 124.99}, "sites": [["Ca", "4e", 0.2616, 0.0495, 0.7503], ["Ti", "2a", 0, 0, 0], ["Ir", "2d", 0.5, 0, 0.5], ["O", "4e", 0.1644, 0.0215, 0.2472], ["O", "4e", 0.2456, 0.7104, 0.0442], ["O", "4e", 0.3359, 0.2038, 0.0424]], "relaxed_in": "r²SCAN", "starting_structure": "a calculated one from the Materials Project"}, "values": {"infrared_active_lines": 33, "strongest_line_cm-1": null}, "ground_state": {"method": "r²SCAN", "program": "dft", "energy_above_hull_meV_per_atom": 23, "magnetic_order": "ferromagnetic"}, "notes_on_the_results": {"notes": ["In r²SCAN the gap is under 0.3 eV, so the crystal was relaxed again in PBEsol+U, with a U of 2.5 eV on Ir. These results are for that crystal, and the structure that is given is the one from which it began. The new cell is 1.1% smaller, and its gap on the k-mesh is 0.19 eV. In PBEsol+U the least direct gap is only 0.27 eV, under our limit of 0.3 eV, below which the response to a field may not be converged. So the spectrum's numbers are only as calculated, and none but the number of lines counts as a value.", "The Born charges, as means over directions and each element's atoms, are 2.51 for Ca, 7.51 for Ti, 3.91 for Ir and −2.74 for O. A line's dipole needn't follow from the mean Born charges, since their principal values run from 1.62 to 5.90 for Ir and from −5.37 to −1.36 for O.", "The crystal has no gap in r²SCAN, and a separate run found one of 1.03 eV in HSE06. That gap is without spin–orbit coupling, which could narrow or close it.", "The remaining notes are on the crystal's structure and ground state.", "Spin–orbit coupling takes the ground state's largest spin moment from 0.44 to 0.19 μB."]}, "run_times": {"this_property": ["r²SCAN+U single point (20 atoms, 36 k-points, spin-polarised): 18 s on 4 vCPUs (AMD EPYC).", "r²SCAN+U single point (20 atoms, 392 k-points, spin-polarised): 47 s on 16 vCPUs (AMD EPYC).", "r²SCAN+U relaxation (20 atoms, 200 k-points, spin-polarised, 10 steps): 62 s on 16 vCPUs (AMD EPYC).", "PBEsol+U single point, 11 runs (20 atoms, spin-polarised): from 9 s to 21 s (both of those: 24 k-points, light settings) on 4 vCPUs, summing to 2.8 min.", "PBEsol+U single point, 2 runs (20 atoms, spin-polarised): 14 s (192 k-points) and 16 s (200 k-points) on 16 vCPUs (AMD EPYC).", "PBEsol+U search for the lowest filling of the orbitals, 2 runs (20 atoms, 12 k-points, spin-polarised, light settings): 13 s to 2.0 min each on 4 vCPUs (Intel Xeon).", "PBEsol+U relaxation (20 atoms, 200 k-points, spin-polarised, 7 steps): 42 s on 16 vCPUs (AMD EPYC).", "PBEsol+U single point with band energies, 3 runs (20 atoms, 200 k-points, spin-polarised): from 16 s (bands at 15 k-points) to 27 s (bands at 183 k-points) on 16 vCPUs (AMD EPYC), summing to 66 s.", "PBEsol+U DFPT Γ-point phonons, permittivity and Born charges with their ground state (20 atoms, 200 k-points, 384-point k-mesh for the density and further k-points of its own for the field's response, spin-polarised): 3.7 min on 32 vCPUs (AMD EPYC).", "Together these used 3.4 vCPU-hours."]}}